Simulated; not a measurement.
{"material": "amorphous SiO₂/largely crystalline HfO₂ with an oxide layer of Pr", "family": "dipole layers between amorphous silica and largely crystalline hafnia", "design": {"dopant": "Pr", "codopant": null, "share": 50}, "added_cations_1e14_per_cm2": {"Pr": 7.26}, "method": "Learned potentials made this structure. NEP89 quenched the two films, and PET-MAD relaxed them, and then, with every mass set to 25 u, melted the middle of the stack at 5000 K, held it at 3200 K for 4.5 ps, cooled it to 1400 K in 9 ps and then to 100 K, and relaxed it. r²SCAN in our DFT code at 500 eV (PAW, Γ point, dipole correction) then relaxed it for up to 12 steps, towards 0.12 eV/Å. Atoms tagged 0 stayed where the potentials put them, and those tagged 2 moved as one body. The undoped stacks' and crystalline oxides' values were calculated beforehand in our DFT code, with the same PAW files. A threshold shift is the vacuum step of a blank, which is the same stack with a layer of HfO₂, less this stack's. The learned potential is poor for open 4f shells, so it melted La in place of Pr, and only the DFT relaxation tells the two apart. There Pr is trivalent, with its 4f electrons held in the core, so their levels are left out of the gap.", "check_against_measurements": "This method missed its check: for six elements, differences between mean shifts were 0.32 V off, where 0.25 was allowed and predicting no change gives 0.44. That supports a large change's direction, and not its size. The other quantities are unchecked. No measured shift was compared for Pr.", "limits": "There is no silicon channel, gate metal or fixed charge, and the layer was put at the interface by hand. The potentials have no explicit long-range electrostatics. PET-MAD's energies favour large dipoles more than r²SCAN's do, so it probably exaggerates differences between layers. The slab's free faces can set its gap. The melt's height is fixed by an assumed volume for each oxide, which the added thickness mostly repeats.", "note": "This is one small glass. Its step scatters from glass to glass by 0.6 to 1.2 V, depending on the layer, so only the mean of many is a prediction. A state's shares are as our DFT code divides it among the atoms, and another division would give other shares.", "caution": "Some of these results are doubtful; see the notes after them.", "zero_of_the_shifts": "The blank only adds HfO₂ to HfO₂, which should shift nothing, yet its vacuum step lies 0.26 ± 0.05 V from that of the stack with no layer, for an unknown cause. So the zero of these shifts is unsure by about that much, and those from the blank were mostly more negative than the measured ones.", "threshold_shift_of_all_cells_V": {"mean": -0.682, "standard_error": 0.071, "cells": 128, "mean_from_the_stack_with_no_layer": -0.417}, "r2SCAN": {"vacuum_step_hafnia_less_silica_eV": -0.213, "slab_gap_eV": 3.836, "highest_filled_state_shares": {"O": 0.95, "Si": 0.0, "Hf": 0.05, "Pr": 0.0}, "lowest_empty_state_shares": {"O": 0.54, "Si": 0.06, "Hf": 0.03, "Pr": 0.37}, "threshold_shift_V": -1.409, "largest_force_left_eV_per_angstrom": 0.104, "dopants": {"Pr": {"effective_coordination_number": 5.12, "oxygen_bond_angstrom": 2.403, "share_of_its_oxygens_on_Si": 0.58, "share_of_its_oxygens_on_Hf": 0.52}}, "Si_O_Si_bridges": 40, "oxygens_on_one_Si": 16, "O_O_bonds": 0}, "structure_from_the_learned_potentials": {"cell_angstrom": [10.5, 10.5, 29.0], "elements": "O Si O Si O O O Si Si Si Si O O O O O O O Si O O O O O O O O Si Si O O O Si Si Si Si O O O O O Si O Si Si O O Si O O O Si Si Si O O Si O O O O O O O O O O Si Si O O Si O O O O Hf O Hf O Hf O O O O O O O Hf O O O O Hf O Hf Hf Hf Hf Hf O O O O O O O O Hf Hf O O O O O O O O Hf Hf O O Hf O Hf O O Hf O Hf O Hf O O Hf O Hf O Hf Hf O Hf O O O Pr O O O Pr O O Pr O Pr O Pr O O O Pr Pr Pr O", "tags": "11100011011101111000110011011101001011001111000111100000000100000100000112211211111112122112122122112222121111211122211212222222211211212212112211111111111111111111", "positions_angstrom": [[8.501, 3.959, 11.743], [5.214, 9.32, 14.632], [6.084, 2.991, 8.769], [8.991, 2.382, 6.166], [5.299, 9.043, 7.065], [9.316, 6.219, 5.08], [4.509, 0.204, 14.101], [10.372, 0.835, 16.331], [4.609, 7.704, 7.648], [1.99, 3.287, 10.906], [7.426, 2.779, 11.481], [1.834, 10.007, 10.024], [9.418, 9.768, 7.427], [2.73, 1.837, 10.432], [6.996, 5.432, 9.485], [5.029, 9.847, 11.217], [4.759, 7.866, 9.272], [3.86, 3.095, 7.953], [1.38, 1.75, 6.525], [6.755, 5.609, 5.072], [5.013, 7.952, 18.439], [6.864, 8.03, 11.167], [10.026, 8.776, 5.079], [5.055, 3.831, 5.813], [6.014, 3.631, 11.16], [7.84, 1.819, 10.183], [8.08, 2.36, 7.52], [5.273, 8.226, 10.837], [9.875, 4.602, 11.097], [9.09, 7.767, 13.037], [10.437, 7.407, 7.277], [10.118, 10.322, 11.598], [5.292, 5.45, 5.746], [2.692, 6.386, 6.097], [2.532, 0.716, 9.212], [8.342, 5.941, 8.706], [4.42, 5.017, 9.403], [9.528, 5.313, 9.658], [0.071, 2.704, 6.438], [8.96, 0.892, 5.461], [0.37, 3.304, 11.11], [0.598, 9.316, 10.868], [2.878, 3.692, 12.162], [0.071, 7.172, 12.88], [9.948, 10.167, 5.929], [8.339, 5.241, 7.265], [8.464, 3.611, 5.247], [7.178, 1.801, 8.689], [1.062, 8.127, 11.918], [0.017, 5.717, 12.064], [6.604, 8.896, 13.975], [4.161, 2.634, 6.431], [5.199, 0.071, 7.58], [8.218, 5.172, 5.646], [0.951, 0.298, 5.926], [2.693, 2.35, 5.759], [10.4, 7.28, 5.647], [2.547, 5.174, 7.19], [3.906, 0.121, 8.558], [10.285, 8.538, 9.69], [8.208, 7.57, 8.546], [5.4, 6.366, 7.113], [3.919, 6.022, 5.063], [6.625, 0.3, 8.287], [1.715, 1.569, 8.088], [2.011, 4.257, 9.591], [4.995, 1.237, 6.454], [9.597, 8.398, 8.277], [3.162, 4.442, 8.518], [3.12, 7.67, 6.991], [1.366, 6.71, 5.245], [5.856, 4.331, 9.658], [5.241, 6.229, 20.295], [1.708, 9.745, 23.933], [1.709, 6.247, 23.938], [10.466, 2.805, 20.158], [6.436, 2.731, 18.556], [1.706, 2.744, 23.934], [6.46, 9.76, 18.624], [10.323, 8.127, 18.172], [3.768, 0.957, 19.822], [0.924, 10.074, 16.308], [2.722, 6.073, 19.518], [5.021, 4.489, 18.284], [6.27, 3.055, 16.409], [4.113, 4.497, 21.924], [2.365, 0.87, 18.275], [9.363, 4.503, 21.923], [2.859, 7.996, 23.509], [2.503, 8.221, 17.648], [0.002, 9.795, 20.221], [9.366, 7.995, 21.924], [7.514, 0.99, 18.27], [2.855, 0.995, 23.506], [6.634, 0.998, 22.12], [4.157, 7.567, 16.577], [0.273, 9.745, 22.404], [5.524, 6.247, 22.408], [3.634, 7.819, 19.876], [9.107, 7.947, 19.793], [9.36, 1.002, 21.921], [1.388, 4.497, 22.119], [9.399, 9.749, 23.872], [9.397, 2.749, 23.874], [7.937, 6.236, 20.021], [9.401, 6.247, 23.88], [7.534, 8.009, 18.268], [4.531, 7.17, 11.846], [1.145, 9.694, 18.481], [9.2, 4.6, 19.731], [6.638, 4.498, 22.118], [2.822, 2.84, 19.876], [10.2, 0.863, 18.062], [4.99, 1.016, 18.221], [4.109, 0.996, 21.924], [6.96, 6.246, 23.937], [4.15, 9.748, 23.881], [7.982, 2.803, 19.938], [4.809, 4.433, 16.089], [8.105, 0.997, 23.505], [3.06, 5.926, 16.105], [4.15, 6.244, 23.877], [8.109, 7.996, 23.508], [1.393, 7.996, 22.118], [2.856, 4.494, 23.508], [6.957, 2.749, 23.935], [6.64, 7.995, 22.12], [5.52, 2.748, 22.407], [6.959, 9.745, 23.934], [9.039, 1.049, 19.787], [7.967, 9.758, 20.021], [5.521, 9.746, 22.409], [7.621, 4.52, 18.175], [3.356, 3.107, 16.399], [0.27, 2.747, 22.405], [8.255, 5.154, 14.645], [8.107, 4.497, 23.507], [1.384, 0.996, 22.117], [3.894, 4.51, 19.929], [0.272, 6.248, 22.408], [5.294, 2.711, 20.27], [6.49, 6.249, 18.587], [4.115, 8.002, 21.927], [4.147, 2.746, 23.876], [5.227, 9.479, 16.288], [7.978, 9.793, 12.211], [10.402, 6.254, 20.303], [0.919, 6.839, 14.225], [5.764, 6.298, 16.553], [3.395, 0.918, 16.225], [6.982, 1.718, 12.591], [4.151, 8.05, 14.573], [3.172, 6.014, 13.235], [5.256, 9.842, 20.253], [8.555, 3.462, 15.931], [5.001, 4.97, 14.156], [6.954, 6.455, 13.463], [0.735, 2.199, 16.067], [10.233, 4.75, 17.837], [2.669, 9.578, 19.954], [0.784, 6.688, 16.669], [1.322, 3.072, 18.128], [4.624, 1.361, 12.131], [8.992, 1.031, 15.578]]}, "structure_after_r2SCAN": {"cell_angstrom": [10.5, 10.5, 29.0], "elements": "O Si O Si O O O Si Si Si Si O O O O O O O Si O O O O O O O O Si Si O O O Si Si Si Si O O O O O Si O Si Si O O Si O O O Si Si Si O O Si O O O O O O O O O O Si Si O O Si O O O O Hf O Hf O Hf O O O O O O O Hf O O O O Hf O Hf Hf Hf Hf Hf O O O O O O O O Hf Hf O O O O O O O O Hf Hf O O Hf O Hf O O Hf O Hf O Hf O O Hf O Hf O Hf Hf O Hf O O O Pr O O O Pr O O Pr O Pr O Pr O O O Pr Pr Pr O", "tags": "11100011011101111000110011011101001011001111000111100000000100000100000112211211111112122112122122112222121111211122211212222222211211212212112211111111111111111111", "positions_angstrom": [[8.493, 3.964, 11.669], [5.017, 9.596, 14.453], [6.085, 3.011, 8.73], [8.991, 2.382, 6.166], [5.299, 9.043, 7.065], [9.316, 6.219, 5.08], [4.34, 0.494, 13.944], [10.13, 0.936, 15.847], [4.609, 7.704, 7.648], [1.954, 3.296, 10.879], [7.418, 2.803, 11.452], [1.816, 9.992, 9.998], [9.418, 9.768, 7.427], [2.684, 1.844, 10.407], [6.99, 5.447, 9.472], [4.971, 9.997, 11.112], [4.733, 7.904, 9.251], [3.86, 3.095, 7.953], [1.38, 1.75, 6.525], [6.755, 5.609, 5.072], [4.683, 8.08, 18.084], [6.778, 8.152, 11.165], [10.026, 8.776, 5.079], [5.055, 3.831, 5.813], [5.997, 3.637, 11.118], [7.818, 1.814, 10.169], [8.08, 2.36, 7.52], [5.201, 8.374, 10.802], [9.856, 4.626, 11.072], [8.924, 7.86, 12.907], [10.437, 7.407, 7.277], [10.091, 10.407, 11.533], [5.292, 5.45, 5.746], [2.692, 6.386, 6.097], [2.524, 0.699, 9.208], [8.342, 5.941, 8.706], [4.414, 5.029, 9.388], [9.544, 5.316, 9.617], [0.071, 2.704, 6.438], [8.96, 0.892, 5.461], [0.349, 3.328, 11.098], [0.555, 9.359, 10.855], [2.861, 3.704, 12.114], [-0.114, 7.241, 12.824], [9.948, 10.167, 5.929], [8.339, 5.241, 7.265], [8.464, 3.611, 5.247], [7.166, 1.806, 8.678], [0.978, 8.168, 11.922], [-0.024, 5.775, 12.014], [6.439, 9.148, 13.898], [4.161, 2.634, 6.431], [5.199, 0.071, 7.58], [8.218, 5.172, 5.646], [0.951, 0.298, 5.926], [2.693, 2.35, 5.759], [10.4, 7.28, 5.647], [2.547, 5.174, 7.19], [3.906, 0.121, 8.558], [10.277, 8.542, 9.682], [8.208, 7.57, 8.546], [5.4, 6.366, 7.113], [3.919, 6.022, 5.063], [6.625, 0.3, 8.287], [1.715, 1.569, 8.088], [1.99, 4.26, 9.563], [4.995, 1.237, 6.454], [9.597, 8.398, 8.277], [3.162, 4.442, 8.518], [3.12, 7.67, 6.991], [1.366, 6.71, 5.245], [5.853, 4.346, 9.627], [4.812, 6.378, 19.879], [1.283, 9.911, 23.492], [1.284, 6.414, 23.496], [10.058, 2.944, 19.735], [6.056, 2.875, 18.139], [1.281, 2.911, 23.492], [6.074, 9.933, 18.167], [9.972, 8.271, 17.762], [3.402, 1.109, 19.4], [0.649, 10.157, 15.906], [2.324, 6.179, 18.946], [4.733, 4.694, 17.886], [5.917, 3.202, 16.0], [3.688, 4.664, 21.483], [2.017, 0.978, 17.886], [8.938, 4.669, 21.481], [2.434, 8.162, 23.068], [2.206, 8.359, 17.341], [-0.4, 9.986, 19.769], [8.941, 8.161, 21.483], [7.168, 1.152, 17.806], [2.43, 1.162, 23.065], [6.209, 1.164, 21.679], [3.859, 7.775, 16.227], [-0.152, 9.912, 21.963], [5.099, 6.413, 21.967], [3.219, 7.952, 19.429], [8.71, 8.125, 19.347], [8.934, 1.168, 21.48], [0.963, 4.664, 21.678], [8.974, 9.916, 23.431], [8.972, 2.916, 23.432], [7.55, 6.394, 19.623], [8.976, 6.413, 23.438], [7.179, 8.172, 17.848], [4.426, 7.323, 11.773], [0.793, 9.823, 18.075], [8.808, 4.744, 19.302], [6.213, 4.665, 21.677], [2.436, 3.0, 19.45], [9.865, 1.054, 17.573], [4.622, 1.247, 17.798], [3.684, 1.163, 21.482], [6.535, 6.413, 23.495], [3.725, 9.914, 23.44], [7.581, 2.945, 19.517], [4.491, 4.619, 15.747], [7.68, 1.164, 23.064], [2.844, 6.138, 15.667], [3.725, 6.411, 23.436], [7.684, 8.162, 23.066], [0.968, 8.163, 21.676], [2.43, 4.661, 23.066], [6.532, 2.915, 23.493], [6.215, 8.162, 21.678], [5.095, 2.914, 21.966], [6.534, 9.912, 23.493], [8.653, 1.192, 19.333], [7.578, 9.929, 19.582], [5.096, 9.912, 21.967], [7.291, 4.679, 17.751], [2.974, 3.394, 16.158], [-0.155, 2.914, 21.963], [7.974, 5.239, 14.279], [7.682, 4.664, 23.066], [0.959, 1.163, 21.676], [3.515, 4.656, 19.481], [-0.153, 6.414, 21.967], [4.897, 2.892, 19.842], [6.14, 6.412, 18.193], [3.69, 8.169, 21.485], [3.722, 2.913, 23.435], [4.981, 9.684, 16.099], [7.932, 9.929, 12.231], [10.017, 6.401, 19.834], [0.684, 6.919, 14.184], [5.482, 6.514, 16.13], [2.961, 1.195, 15.821], [6.954, 1.768, 12.567], [3.918, 8.364, 14.278], [2.901, 6.234, 13.066], [4.865, 10.033, 19.797], [8.21, 3.579, 15.6], [4.756, 5.15, 13.83], [6.6, 6.728, 13.378], [0.616, 2.215, 15.594], [9.869, 4.796, 17.393], [2.271, 9.715, 19.581], [0.586, 6.674, 16.545], [0.906, 3.093, 17.769], [4.588, 1.584, 12.006], [8.794, 1.16, 15.025]]}, "notes_on_the_results": {"known_limit": "Where our DFT code holds a lanthanide's 4f shell in the core, it uses pslibrary's PAW files with an added f projector. That projector was set by agreement with VASP, so a repeat in VASP isn't wholly independent. "}, "run_times": ["melt and quench of 2 cells with the learned potential PET-MAD, 64 runs (164 atoms): 1,977 to 4,476 s each on 4 vCPUs (AMD EPYC, Intel Xeon).", "r²SCAN relaxation in our DFT code, 128 runs (164 atoms): 141 to 1,120 s each on 16 vCPUs (AMD EPYC, Intel Xeon).", "HSE06 single point in our DFT code, 4 runs (164 atoms): 504 to 854 s each on 16 vCPUs (AMD EPYC, Intel Xeon)."]}